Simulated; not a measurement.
{"property": "migration barrier of a dopant or an impurity", "host": "Cu2O", "host_structure": "cuprite", "guest": "Zn", "defect": "interstitial Zn", "charge": 2, "unpaired_electrons": 0, "choice_of_charge": "A rough first look in r²SCAN tried the charges +2 and 0. This one was taken as the lowest of those over part of the gap. It needn't be the stable one at a given Fermi level.", "definition": "The highest point of the lowest path that was found on which the guest can travel without end in at least one direction, counted from the defect's lowest form (a form is a relaxed local minimum), at a fixed charge and spin. As for diffusion in equilibrium, the path needn't pass through that form, though a guest that starts there has to get out of it first. The guest may take a host atom's site while that atom stays beside it (within 3.3 Å for the lowest form, unless the path has a lower one, and about 4.7 Å on the way, or 0.3 Å more in the larger cell). It leaves out the energy to form the defect, and any trapping at others.", "method": "Plane-wave PAW DFT in our DFT code, on the host's r²SCAN lattice, with the supercell fixed and all atoms free. Forms were relaxed from many starts and joined by climbing-image elastic bands, in r²SCAN at 420 eV, in 96 sites with one mean-value k-point. The search then went on from its low forms and hops in 192 sites with one mean-value k-point. In all it took 116 relaxations and 103 bands in r²SCAN. r²SCAN's barrier is from single points on the deciding structures, at 520 eV with 2×2×2 k-points. HSE06's adds to each of those the change from r²SCAN to HSE06 in the 96-site cell, where both relaxed the forms and the bands. HSE06 had no search of its own. The barrier has no spin polarisation. Single points at 420 eV, with the searches' k-points, then tested the lowest form and the highest saddle against r²SCAN's triplet and, if that lay under 2.5 eV above, against a start with opposite spins. Warnings about magnetism can come from those. A charged cell has a uniform background, and no correction, which would nearly cancel in a barrier. There is no zero-point, thermal, spin–orbit or added dispersion term.", "known_errors": "Against measured barriers of interstitials, r²SCAN missed 13 in covalent semiconductors, mostly silicon, by 0.11 eV on average (at worst 0.75 too low); 5 of H, Li and He in TiO₂, SnO₂ and In₂O₃ by 0.42 eV on average (at worst 1.15 too low); and 10 loosely measured ones, most in nitrides, by 0.43 eV on average (at worst 1.15 too low). HSE06 did about as well. None was of a halogen or in HfO₂, ZrO₂ or Al₂O₃, and a measured barrier can include trapping or be along a harder direction. The search can miss a lower form or path. A second one, with other random starts and twice the effort, moved 3 of 97 barriers by over 0.1 eV. VASP, on the same structures, came within 0.02 eV of 18 r²SCAN barriers of closed-shell defects in hosts with a gap, on average, and 0.11 at worst.", "doubts": ["Some of these results are doubtful; see the notes after them."], "migration_barrier_eV": {"r2SCAN": 0.33, "HSE06": null}, "r2SCAN_barrier_is_for_travel": "in all three dimensions", "why_null": {"HSE06": "In the smaller cell the highest point of its hop was an end that had to be held in place, so HSE06's change wasn't taken at a saddle."}, "directions": {"about": "These are r²SCAN's as relaxed, and those by extent count from form A. Directions and planes are in the conventional cell, and stand for their equivalents, which together may span more dimensions than one path does. All but the lowest had a lighter search, and so are upper bounds.", "r2SCAN_barriers_by_extent_of_travel_eV": {"in all three dimensions": 0.31}}, "path": {"about": "Structures and energies here are r²SCAN's as relaxed, before the final single points, and energies count from form A. A letter stands for all of a form's copies by symmetry, and a hop may be taken either way. Up to five of the lowest forms are listed, with those on the path. Other atoms than those named may lie well off their sites.", "forms": {"A": {"r2SCAN_energy_eV": 0.0, "is": "Zn 0.7 Å from a site of Cu, with a displaced Cu atom 2.8 Å from it. Nearest to the guest are 2 O at 1.90 to 1.97 Å."}, "B": {"r2SCAN_energy_eV": 0.22, "is": "Zn between the sites, with a displaced Cu atom 2.4 Å from it. Nearest to the guest are 2 O at 2.02 to 2.04 Å and 2 Cu at 2.32 to 2.43 Å."}, "C": {"r2SCAN_energy_eV": 0.25, "is": "Zn between the sites. Nearest to the guest are 4 O at 2.06 to 2.07 Å."}, "D": {"r2SCAN_energy_eV": 0.27, "is": "Zn 0.8 Å from a site of Cu, with a displaced Cu atom 2.6 Å from it. Nearest to the guest are 2 O at 1.93 to 2.01 Å."}, "E": {"r2SCAN_energy_eV": 0.31, "is": "Zn 0.8 Å from a site of Cu, with a displaced Cu atom 2.5 Å from it. Nearest to the guest are 2 O at 1.95 Å."}}, "hops": [{"hop": 1, "between": ["B", "A"], "largest_moves": "Cu by 1.5 Å and Zn by 0.5 Å", "r2SCAN_energies_along_it_eV": [0.22, 0.23, 0.17, 0.05, 0.0]}, {"hop": 2, "between": ["B", "C"], "largest_moves": "Cu by 0.6 Å and O by 0.5 Å", "r2SCAN_energies_along_it_eV": [0.22, 0.26, 0.31, 0.27, 0.25], "is_the_highest": true}], "a_sequence_of_hops_that_repeats": [1, 1, 1, 2, 2, 1], "at_the_highest_saddle": "Nearest to the guest are 3 O at 2.06 to 2.18 Å, 2 Cu at 2.40 to 2.55 Å and 1 O at 2.49 Å."}, "r2SCAN_as_relaxed_by_sites_in_the_supercell_eV": {"96": 0.37, "192": 0.31, "96, for the larger cell's form and saddle": 0.39}, "structures": {"about": "The cells are the host's r²SCAN ones. The atoms are those within 4.5 Å of the guest, in Å from it, as r²SCAN relaxed them. The saddle needn't lie beside the lowest form.", "space_group": "Pn-3m (224)", "conventional_cell_ang": [[4.246, 0.0, 0.0], [0.0, 4.246, 0.0], [0.0, 0.0, 4.246]], "supercell_ang": [[8.491, 8.491, 8.491], [-8.491, 8.491, -8.491], [-8.491, 8.491, 8.491]], "lowest_form": ["Zn 0.00 0.00 0.00", "O -1.43 0.37 -1.19", "O 0.71 -1.59 0.92", "Cu 1.82 1.65 -0.12", "Cu -0.31 1.61 1.94", "Cu -0.38 -2.73 -0.16", "Cu -0.46 1.49 -2.30", "Cu 1.85 -0.63 2.06", "Cu 1.75 -0.56 -2.20", "Cu -2.53 1.50 -0.21", "O 0.72 2.73 0.90", "O 2.83 0.49 -1.13", "Cu -2.45 -0.60 1.94", "O -1.34 0.48 2.94", "Cu 2.05 -2.59 -0.03", "Cu -2.48 -0.70 -2.27", "Cu -0.27 -2.57 2.27", "O 0.71 -1.60 -3.31", "Cu -0.38 3.74 -0.18", "Cu -0.50 -2.81 -2.58", "Cu 3.92 -0.60 -0.11", "Cu -2.80 -2.84 -0.29", "O -3.56 -1.65 0.91", "Cu -0.33 -0.58 4.07", "O 2.88 0.50 3.07", "O 0.64 2.58 -3.30", "O -1.50 -3.82 -1.29", "Cu -0.34 -0.56 -4.40", "O -3.53 2.60 0.86"], "highest_saddle": ["Zn 0.00 0.00 0.00", "O 1.84 -0.91 0.09", "O -0.03 0.93 -1.84", "O -1.96 -0.94 0.07", "Cu -1.59 0.02 1.80", "O 0.00 1.05 2.26", "Cu 1.81 -0.01 -1.79", "Cu -1.10 2.17 -0.94", "Cu 1.05 2.11 1.18", "Cu -1.10 -2.19 -1.03", "Cu 1.01 -2.14 1.20", "Cu -1.07 -0.01 -3.07", "Cu 3.08 0.00 1.14", "Cu -3.19 0.00 -0.97", "Cu 1.06 0.01 3.36", "O 2.14 3.03 0.02", "Cu 3.00 -2.04 -0.90", "Cu 0.97 2.06 -2.98", "O 0.06 -3.11 -2.12", "O -2.19 3.15 0.17", "Cu -3.08 -2.04 1.10", "O -0.07 -3.15 2.29", "Cu 3.23 2.03 -1.09", "Cu 1.16 -2.07 -3.19", "Cu -3.24 2.07 1.25", "Cu -1.04 2.14 3.34", "Cu -1.14 -2.07 3.36", "Cu 1.06 4.16 -0.97", "Cu 1.05 -4.19 -1.00", "Cu -1.07 -4.20 1.16"]}, "notes_on_the_results": {"doubts": ["In r²SCAN a form with the displaced host atom further from the guest, or the host further rearranged, lies up to 0.1 eV below the lowest compact form. It isn't the zero here, so the barrier may be too low by that much, or the defect may break up before it travels.", "The lowest form's or the saddle's largest moves, in the smaller cell and then in HSE06, add up to over 0.8 Å, so HSE06's value is less sure."]}, "warnings_in_any_run_including_those_set_aside": {"cutoff_below_recommended": "The cutoff of 420 eV is below the recommended 500 eV.", "barrier_in_doubt": "The path is highest at an end point, so it has no barrier, to the accuracy of force_tolerance.", "neb_end_point": "The last end point has a residual force of 0.0613 eV/Å, so the barrier from this end point is underestimated.", "lost_moment": "An atom or the cell lost its initial magnetic moment."}, "run_times": ["a first look at one charge, with several r²SCAN relaxations side by side, in our DFT code (97 atoms): 257 s on 16 vCPUs (AMD EPYC).", "a stretch of the search, which is many r²SCAN relaxations and elastic bands, in our DFT code, 6 runs (97 to 193 atoms): 2,027 to 7,074 s each on 16 vCPUs (AMD EPYC).", "r²SCAN single point, in our DFT code, 2 runs (97 atoms): 28 to 43 s each on 16 vCPUs (AMD EPYC).", "r²SCAN single point, at the higher cutoff and on the finer mesh, in our DFT code, 5 runs (193 atoms): 332 to 384 s each on 16 vCPUs (AMD EPYC).", "relaxations in r²SCAN and then in HSE06, in our DFT code (97 atoms): 172 s on 16 vCPUs (AMD EPYC).", "elastic bands in r²SCAN and then in HSE06, with their ends' relaxations, in our DFT code, 4 runs (97 atoms): 943 to 3,060 s each on 16 vCPUs (AMD EPYC).", "HSE06 single point, in our DFT code (97 atoms): 130 s on 16 vCPUs (AMD EPYC).", "r²SCAN single points that test a closed shell against spin-polarised states, in our DFT code (193 atoms): 773 s on 16 vCPUs (AMD EPYC).", "r²SCAN and HSE06 single points that test a closed shell against spin-polarised states, in our DFT code, 2 runs (97 atoms): 692 to 818 s each on 16 vCPUs (AMD EPYC)."]}